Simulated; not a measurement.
{"formula": "SiSe", "space_group": "Cmc2_1", "property": "lattice thermal conductivity", "of": {"temperature_K": 300}, "method": {"name": "the phonons' Boltzmann equation with three-phonon, four-phonon and isotope scattering, and wave-like tunnelling between branches, on forces from r²SCAN+rVV10", "program": "The DFT code, phono3py 4.13 and FourPhonon 1.3, with our own scripts for the force constants", "known_error": "In our test of r²SCAN+rVV10 near 300 K on 14 crystals of layers or chains, and none of molecules, it was typically a factor of 1.4 from the measured value, and mostly too high."}, "notes": ["The conductivity is a mean over directions, for the perfect lattice as it is at 0 K, whether or not that survives to this temperature.", "The force constants were fitted to the forces in 192 randomly displaced supercells, with Born charges found by perturbation theory with r²SCAN.", "Across weak bonds the value is the least sure: in three layered crystals, other random supercells moved it by 11 to 24%, and the ratio of the best direction to the worst by up to 37%.", "The strongest bonds set the cubic forces' share, which says little of a loosely held atom.", "The carriers' medians are weighted by the heat that each mode carries, and that of the free path needn't be the product of the other two. These medians follow whichever modes still carry the heat, so more scattering can raise them.", "The carriers' speed along a direction is only its part that way, and the figures that name no direction are of the mean.", "Branches are counted from the lowest at each wavevector.", "The phonons' mesh has 3,570 wavevectors, and a listed mode's share of the heat is that of all its equivalent wavevectors together. The modes nearest Γ also stand for the longer waves that the mesh misses, so their shares, and those of the lowest frequencies, depend on the mesh. The four-phonon rates are sampled at random, so the lifetime and share of a mode that is scattered mostly that way can be far off.", "Tunnelling between branches is in the conductivity, and is left out of the shares of the heat and of the medians.", "The grains' walls are taken to scatter every phonon. The values by axis within one grain have the bulk crystal's tunnelling.", "Wavevectors q are in the reciprocal axes of the conventional cell."], "caution": "The crystal's structure or ground state is in some doubt; see the notes after the results.", "values": {"conductivity_W_per_m_K": 11, "conductivity_by_axis_W_per_m_K": {"a": 17, "b": 1.3, "c": 14}, "isotopically_pure_conductivity_W_per_m_K": 11, "conductivity_in_100_nm_grains_W_per_m_K": 7.2, "conductivity_by_axis_within_one_100_nm_grain_W_per_m_K": {"a": 10, "b": 0.62, "c": 11}, "frequency_below_which_heat_is_carried_in_100_nm_grains_cm-1": {"50%": 97, "90%": 277}, "percent_of_heat_by_the_lowest_three_branches_in_100_nm_grains": 46, "lattice_thermal_diffusivity_mm2_per_s": 7.3, "isochoric_heat_capacity_MJ_per_m3_K": 1.47, "heat_carriers": {"median_free_path_nm": 26, "median_speed_km_per_s": 3.1, "median_lifetime_ps": 9.2, "percent_of_heat_capacity_that_carries_half_the_heat": 4.6}, "heat_carriers_along_the_best_direction": {"median_speed_km_per_s": 3.0, "median_lifetime_ps": 13, "percent_of_heat_capacity_that_carries_half_the_heat": 1.2}, "heat_carriers_along_the_worst_direction": {"median_speed_km_per_s": 1.4, "median_lifetime_ps": 51, "percent_of_heat_capacity_that_carries_half_the_heat": 0.13}, "frequency_below_which_heat_is_carried_cm-1": {"50%": 71, "90%": 240}, "percent_of_heat_by_frequency_cm-1": {"0 to 50": 34, "50 to 100": 30, "100 to 150": 17, "150 to 200": 4, "200 to 250": 5, "250 to 300": 4, "300 to 350": 2, "over 350": 4}, "percent_of_heat_by_branch": {"1": 13, "2": 15, "3": 31, "4": 8, "5": 11, "6": 5, "7 to 12": 16}, "modes_that_carry_the_most_heat": [{"branch": 3, "at": "q = (1/21, 0, 0)", "equivalent_wavevectors": 2, "frequency_cm-1": 29, "speed_km_per_s": 6.2, "lifetime_ps": 210, "percent_of_heat": 3.3}, {"branch": 3, "at": "q = (1/21, 0, 1/17)", "equivalent_wavevectors": 4, "frequency_cm-1": 30, "speed_km_per_s": 5.6, "lifetime_ps": 130, "percent_of_heat": 3.2}, {"branch": 3, "at": "q = (1/21, 1/5, 1/17)", "equivalent_wavevectors": 8, "frequency_cm-1": 33, "speed_km_per_s": 5.3, "lifetime_ps": 56, "percent_of_heat": 2.1}, {"branch": 3, "at": "q = (1/21, 1/5, 0)", "equivalent_wavevectors": 4, "frequency_cm-1": 32, "speed_km_per_s": 5.7, "lifetime_ps": 76, "percent_of_heat": 1.8}, {"branch": 2, "at": "q = (0, 0, 1/17)", "equivalent_wavevectors": 2, "frequency_cm-1": 9, "speed_km_per_s": 1.9, "lifetime_ps": 700, "percent_of_heat": 1.2}, {"branch": 3, "at": "q = (2/21, 1/5, 1/17)", "equivalent_wavevectors": 8, "frequency_cm-1": 58, "speed_km_per_s": 5.3, "lifetime_ps": 31, "percent_of_heat": 1.0}, {"branch": 3, "at": "q = (2/21, 1/5, 2/17)", "equivalent_wavevectors": 8, "frequency_cm-1": 60, "speed_km_per_s": 5.1, "lifetime_ps": 32, "percent_of_heat": 0.9}, {"branch": 3, "at": "q = (2/21, 0, 1/17)", "equivalent_wavevectors": 4, "frequency_cm-1": 56, "speed_km_per_s": 5.5, "lifetime_ps": 43, "percent_of_heat": 0.8}], "heat_capacity_weighted_anharmonic_linewidth_percent_of_frequency": 1.4, "cubic_forces_at_classical_thermal_displacements_percent_of_harmonic": 15, "four_phonon_percent_of_heat_carrying_phonons_scattering": 16, "tunnelling_percent_of_conductivity": 1}, "structure": {"cell": {"a": 3.506, "b": 14.032, "c": 3.967}, "sites": [["Si", "4a", 0, 0.0457, 0], ["Se", "4a", 0, 0.3493, 0.4433]], "relaxed_in": "r²SCAN+rVV10", "starting_structure": "a calculated one from the Alexandria database"}, "ground_state": {"method": "r²SCAN+rVV10", "program": "dft", "energy_above_hull_meV_per_atom": 47, "magnetic_order": "none"}, "notes_on_the_results": {"notes": ["The conductivity would be 27% higher without four-phonon scattering, and 7% lower in the relaxation-time approximation.", "Our own correction for the longest sound waves, which phono3py's mesh samples poorly, gives 6% of the conductivity.", "By the fitted force constants, the lowest optical mode at Γ is 69 cm⁻¹, moving the atoms mostly along c, with 67% of its kinetic energy on Si and 33% on Se; and the lowest mode of the waves that double the cell, at q = (1/2, 1/2, 0), is 17 cm⁻¹, moving the atoms mostly along c, with 100% of its kinetic energy on Se. Under 40 cm⁻¹ the fit can be off by tens of cm⁻¹, and can hide a weak instability.", "A separate calculation of its harmonic spectrum, by frozen waves, found no imaginary mode at its own wavevectors.", "The remaining notes are on the crystal's structure and ground state.", "At its size, the gap in r²SCAN+rVV10 is typically 20 to 40% too narrow, by our tests, and can be under half the real one."]}, "run_times": {"this_property": ["Drawing of randomly displaced supercells: 1 s on 4 vCPUs (Intel Xeon).", "r²SCAN+rVV10 single point, 76 runs: from 7 s (32 atoms, 2×2×2 k-mesh) to 23 s (32 atoms, 18 k-points) on 16 vCPUs (AMD EPYC), summing to 14 min.", "r²SCAN+rVV10 single point, 120 runs: from 8 s (20 atoms, 2×2×2 k-mesh) to 20 s (24 atoms, 12 k-points) on 4 vCPUs (AMD EPYC), summing to 28 min.", "r²SCAN DFPT permittivity and Born charges with their ground state (4 atoms, 450 k-points, 1,440-point k-mesh for the density and further k-points of its own for the field's response): 44 s on 4 vCPUs (AMD EPYC).", "phono3py and FourPhonon, phonon Boltzmann transport with three-phonon scattering and randomly sampled four-phonon processes, after a fit of force constants to given forces (4 atoms, 3,570 three-phonon q-points): 5.6 min on 16 vCPUs (Intel Xeon).", "Together these used 7.2 vCPU-hours."]}}